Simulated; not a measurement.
{"formula": "MnGeO", "space_group": "P1", "property": "magnetic moments under pressure", "method": {"name": "r²SCAN, from cells of slightly less and more volume with the shape and atoms relaxed, at 0 K", "program": "dft", "known_error": "In our tests of r²SCAN on three strongly magnetic metals, the net moment's fall with pressure was within 12% of the measured one in two of them, but three times too small in YFe₂, and in 29 crystals whose d ln m/d ln V was 1 or more, another meta-GGA found no magnetic order in half, and typically differed by a factor of two in the rest."}, "notes": ["r²SCAN can give V, Cr or Mn moments that are too large, or that the real metal lacks, and may then make it far too soft. In one test, on ten metals in which a third or more of the atoms were of those elements and had at least 1 μB, three bulk moduli were 24 to 43% below the measured ones, and the rest within 18%.", "The remaining notes are on the crystal's structure and ground state.", "Without a U, r²SCAN can turn an insulating oxide or halide with moments into a metal.", "r²SCAN can give a metal moments that are too large, or that the real one lacks, and can choose the wrong order.", "r²SCAN's large moments on Mn made several metals' volumes over 5% too large in our tests."], "caution": "The crystal's structure or ground state is in some doubt; see the notes after the results.", "structure": {"cell": {"a": 2.909, "b": 5.339, "c": 6.377, "alpha": 111.16, "beta": 91.13, "gamma": 104.53}, "sites": [["Mn", "1a", 0, 0, 0], ["Mn", "1a", 0.2824, 0.5795, 0.2205], ["Ge", "1a", 0.2257, 0.4785, 0.6322], ["Ge", "1a", 0.9628, 0.9368, 0.5538], ["O", "1a", 0.3478, 0.6971, 0.9466], ["O", "1a", 0.6434, 0.2934, 0.1195]], "relaxed_in": "r²SCAN", "starting_structure": "a calculated one from the Alexandria database"}, "values": {"log_moment_slope_with_log_volume": 0.35, "hydrostatic_bulk_modulus_GPa": 59.1}, "ground_state": {"method": "r²SCAN", "program": "dft", "energy_above_hull_meV_per_atom": 285, "magnetic_order": "antiferromagnetic"}, "notes_on_the_results": {"notes": ["With 2% less and more volume (steps of 0.02 in ln V), and the shape and atoms relaxed, in the same magnetic order, the pressure changes by +1.26 and −1.10 GPa, which is a bulk modulus of 59.1 GPa. Each 1% of volume changes a by 0.22%, b by 0.16% and c by 0.67%, and the angles too.", "The integral of the spin density's size, which is 1.48 μB per atom, changes by −0.71% when squeezed and by +0.68% when stretched, so d ln m/d ln V is 0.35.", "The remaining notes are on the crystal's structure and ground state.", "The crystal's relaxation began in space group Cm with 6 atoms in the primitive cell, and didn't keep that symmetry."]}, "run_times": {"this_property": ["r²SCAN relaxation in a fixed cell, 11 runs (12 atoms, 504 k-points, spin-polarised): from 73 s (3 steps) to 3.5 min (5 steps) on 16 vCPUs (Intel Xeon), summing to 25 min."]}}